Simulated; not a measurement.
{"formula": "CsRbK2Sb2O5", "space_group": "Cm", "property": "effective masses", "method": {"name": "r²SCAN without spin–orbit coupling or phonons, as the bare bands' conductivity masses, averaged over each edge's carriers at 300 K", "program": "The DFT code and BoltzTraP2 26.3.1", "known_error": "We have no test on bands as narrow as its holes', whose masses depend strongly on the functional, and whose real carriers often hop as small polarons, while in our tests the electrons' masses of 12 semiconductors were 8% off HSE06's."}, "notes": ["A carrier's mass is the harmonic mean over directions.", "The distance to the next band is the least at one k-point, among the states within 0.1 eV of the edge.", "Coordinates of k are in the reciprocal axes of the conventional cell.", "The remaining notes are on the crystal's structure and ground state.", "The gap in r²SCAN is typically 20 to 30% too narrow, by our tests."], "values": {"electron_mass_mₑ": 1.5, "electron_masses_by_direction_mₑ": {"at 14° from the normal to the bc plane": 0.86, "along b": 1.5, "at 14° from c": 4.3}, "electron_density_of_states_mass_mₑ": 1.6, "effective_density_of_conduction_states_at_300_K_per_cm3": 5.2e+19, "conduction_bottom_at": "Γ", "distance_to_the_next_conduction_band_eV": 0.15, "hole_mass_mₑ": 3.9, "hole_masses_by_direction_mₑ": {"at 13° from [10−1]": 2.2, "at 21° from the normal to the ab plane": 4.0, "along b": 15}, "hole_density_of_states_mass_mₑ": 5.2, "effective_density_of_valence_states_at_300_K_per_cm3": 3e+20, "valence_top_at": "zone-boundary point k = (1, 0, 0)", "distance_to_the_next_valence_band_eV": 0.33}, "structure": {"cell": {"a": 10.017, "b": 6.67, "c": 7.893, "beta": 98.84}, "sites": [["Cs", "2a", 0, 0, 0], ["Rb", "2a", 0.3378, 0, 0.3504], ["K", "2a", 0.0037, 0, 0.4993], ["K", "2a", 0.6623, 0, 0.6272], ["Sb", "2a", 0.3452, 0, 0.7999], ["Sb", "2a", 0.6401, 0, 0.1711], ["O", "2a", 0.4511, 0, 0.0377], ["O", "4b", 0.1146, 0.2816, 0.3197], ["O", "4b", 0.4254, 0.2197, 0.6966]], "relaxed_in": "r²SCAN", "starting_structure": "a calculated one from the Open Quantum Materials Database"}, "ground_state": {"method": "r²SCAN", "program": "dft", "energy_above_hull_meV_per_atom": 21, "magnetic_order": "none"}, "run_times": {"this_property": ["r²SCAN single point with band energies (11 atoms, 36 k-points, bands at 57 k-points): 26 s on 4 vCPUs (Intel Xeon).", "r²SCAN single point with band energies, 4 runs (11 atoms, 36 k-points): from 22 s (bands at 258 k-points) to 45 s (bands at 320 k-points) on 16 vCPUs (Intel Xeon), summing to 2.0 min.", "BoltzTraP2, band interpolation and Boltzmann transport (11 atoms, 4 bands, 576 irreducible k-points): 10 s on 4 vCPUs (AMD EPYC).", "Together these used 35 vCPU-minutes."]}}